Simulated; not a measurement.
{"formula": "SrGeIrO6", "space_group": "P-31c", "property": "Mössbauer parameters", "of": {"nucleus": "193Ir"}, "method": {"name": "r²SCAN", "program": "dft", "known_error": "These runs use the DFT code's usual PAW data, as the ground state did."}, "notes": ["The hyperfine field rests on the calculated magnetic order, leaves out its orbital and dipolar parts, which can be as large, and isn't given as a value. It has hardly been tested at this nucleus, and may be several times off.", "Spin–orbit coupling is left out, which can move the gradients at and beside Ir. In our tests it moved some heavy elements' by next to nothing, and Bi's in Bi₂Se₃ by over half.", "The gradients are those of the magnetic state, whose order, uneven filling of the orbitals or slight distortion can give a site a gradient or an asymmetry that the structure's symmetry forbids.", "The gradient at Ir depends on how its open d shell is filled, which spin–orbit coupling, left out here, can change. In our tests on four salts of Fe with nearly degenerate d orbitals, the splittings were mostly 1.6 to 3 times too large.", "The remaining notes are on the crystal's structure and ground state.", "The magnetic orders were compared without spin–orbit coupling, which is strong on Ir, and can change which is lowest.", "r²SCAN can choose the wrong magnetic order, or give one to a crystal that really has none."], "caution": "The crystal's structure or ground state is in some doubt; see the notes after the results.", "structure": {"cell": {"a": 5.082, "c": 10.805}, "sites": [["Sr", "2b", 0, 0, 0], ["Ge", "2c", "1/3", "2/3", 0.25], ["Ir", "2d", "2/3", "1/3", 0.25], ["O", "12i", 0.0042, 0.3779, 0.1524]], "relaxed_in": "r²SCAN", "starting_structure": "a calculated one from the Alexandria database"}, "values": {"sites": {"Ir": {"isomer_shift_mm_per_s": 0.84, "quadrupole_splitting_mm_per_s": 0.82, "Vzz_1e21_V_per_m2": 5.26, "asymmetry": 0.18, "Vzz_axis": "along c", "contact_hyperfine_field_T": null}}}, "ground_state": {"method": "r²SCAN", "program": "dft", "energy_above_hull_meV_per_atom": 4, "magnetic_order": "antiferromagnetic", "kind_of_order_is_decided_in_this_method": null}, "notes_on_the_results": {"notes": ["The parameters are for atoms at rest. Velocities are for the γ ray of 73 keV. The splitting has the sign of eQVzz, for the ground level's tabulated quadrupole moment Q of +751 mb (Stone, IAEA, INDC(NDS)-0833, 2021).", "At Ir the calculation gives a contact hyperfine field of size 84.7 T.", "By Löwdin's projections in the DFT code, Ir's d orbitals hold 6.55 electrons, and dxy + dx²−y² − (dxz + dyz)/2 − dz² is −0.03, with z along the axis of Vzz. These counts move charge from anions to cations, so they compare only between sites with like neighbours, and to about 0.03 electron. A positive imbalance makes Vzz more positive, but uneven p orbitals, which aren't counted, often outweigh it.", "The isomer shift is against Ir metal, from the density at the nucleus by a straight line that is fitted to the measured shifts of 7 sites. So few sites make the known error itself unsure, and five of them are complex ions, which we calculated in salts of our own choice.", "The remaining notes are on the crystal's structure and ground state.", "The magnetic order is undecided, since the states that were compared may fill their orbitals differently.", "Without a U, the gap in r²SCAN of a compound with moments on an open d shell can be several times too narrow.", "We don't give a verdict on whether the magnetic order is decided, which is in doubt."]}, "run_times": {"this_property": ["r²SCAN single point with electric field gradients (36 atoms, 90 k-points, spin-polarised): 90 s on 16 vCPUs (Intel Xeon).", "r²SCAN single point (36 atoms, 90 k-points, spin-polarised): 73 s on 16 vCPUs (AMD EPYC).", "Together these used 43 vCPU-minutes."]}}